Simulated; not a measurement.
{"formula": "Ti8C3As2N3", "space_group": "P-3m1", "property": "relaxed structure and formation energy", "method": {"name": "r²SCAN", "program": "dft", "known_error": "On compounds other than oxides and halides in our tests, it missed measured formation enthalpies by 0.06 eV per atom and volumes by 1.6% on average. Its competing phases and elements may have used any of our builds. Put on one zero, their energies agreed within 0.13 meV per atom in nine of ten, but about one magnetic run in fifty ended in another state."}, "notes": ["A learned potential took the relaxation's first steps, and DFT finished it. No distortion of lower symmetry was looked for, except any that an order of spins or orbitals brings, so the crystal may be unstable against one.", "The hull is built from a list of measured and predicted phases of these elements, in the same method. Most of those were relaxed by a learned potential and then loosely by DFT, which in a few left the potential's cell as it was.", "In our tests the cohesive energies of 22 transition metals missed by 0.4 eV per atom on average, and a compound carries its elements' errors in proportion.", "The states at the Fermi level are averaged over about 0.1 eV.", "A label such as Ti1 counts that element's sites, in the structure's order.", "Our list of phases has no other structure of this formula, so none was compared."], "values": {"formation_energy_eV_per_atom": -1.325, "energy_above_hull_meV_per_atom": 69, "cohesive_energy_eV_per_atom": 6.35, "band_gap_eV": 0.0, "states_at_fermi_level_per_eV_per_atom": 0.36, "unenhanced_sommerfeld_coefficient_mJ_per_K2_per_mol_of_atoms": 0.85, "density_g_per_cm3": 5.58, "volume_Å3_per_atom": 11.35, "magnetic_order": "none", "dimensions_of_bonding": 3, "is_polar": false, "nearest_neighbours_Å": {"Ti–C": 2.1, "Ti–N": 2.11, "Ti–As": 2.59}, "neighbours": {"Ti1": "3 C at 2.10 Å, 3 As at 2.61 Å and 9 Ti (3 at 3.00 and 6 at 3.11 Å) [TiC₃As₃ octahedron, angles 73 to 96°]", "Ti2": "3 N at 2.11 Å, 3 As at 2.59 Å and 9 Ti (3 at 2.90 and 6 at 3.11 Å) [TiN₃As₃ octahedron, angles 74 to 95°]", "Ti3": "6 C (3 at 2.16 and 3 at 2.22 Å) and 12 Ti (6 at 3.00 and 6 at 3.11 Å) [TiC₆ octahedron]", "Ti4": "6 N (3 at 2.14 and 3 at 2.17 Å) and 12 Ti (3 at 2.90, 3 at 3.04 and 6 at 3.11 Å) [TiN₆ octahedron]", "C1 and C2": "6 Ti at 2.10 to 2.22 Å", "As": "6 Ti (3 at 2.59 and 3 at 2.61 Å)", "N1": "6 Ti at 2.17 Å", "N2": "6 Ti (3 at 2.11 and 3 at 2.14 Å)"}, "lowest_mixture_of_other_formulas": [{"formula": "Ti2CN", "space_group": "I4_1/amd", "share_of_atoms": 0.75, "formation_energy_eV_per_atom": -1.506, "structure_is_from": "our own calculations"}, {"formula": "TiAs", "space_group": "P6_3/mmc", "share_of_atoms": 0.25, "formation_energy_eV_per_atom": -1.06, "structure_is_from": "the Materials Project"}], "energy_above_that_mixture_meV_per_atom": 69}, "structure": {"cell": {"a": 3.107, "c": 21.722}, "sites": [["Ti", "2c", 0, 0, 0.1658], ["Ti", "2c", 0, 0, 0.3389], ["Ti", "2d", "1/3", "2/3", 0.0554], ["Ti", "2d", "1/3", "2/3", 0.4436], ["C", "1a", 0, 0, 0], ["C", "2d", "1/3", "2/3", 0.8841], ["As", "2d", "1/3", "2/3", 0.2531], ["N", "1b", 0, 0, 0.5], ["N", "2d", "1/3", "2/3", 0.6101]], "relaxed_in": "r²SCAN", "before_relaxation": {"source": "a calculated one from the Open Quantum Materials Database", "space_group": "P-3m1", "cell": {"a": 3.094, "c": 21.979}, "sites": [["Ti", "2c", 0, 0, 0.1645], ["Ti", "2c", 0, 0, 0.3393], ["Ti", "2d", "1/3", "2/3", 0.055], ["Ti", "2d", "1/3", "2/3", 0.4439], ["C", "1a", 0, 0, 0], ["C", "2d", "1/3", "2/3", 0.8857], ["As", "2d", "1/3", "2/3", 0.2522], ["N", "1b", 0, 0, 0.5], ["N", "2d", "1/3", "2/3", 0.6102]]}}, "notes_on_the_results": {"notes": ["Through its 0 to 6 C, 0 to 3 As and 0 to 6 N, each Ti shares a face with 0 to 1 Ti, edges with 9 to 12 Ti, and corners with 6 to 9 Ti (Ti–C/As/N–Ti 140 to 180°).", "The formation energy is relative to ω-Ti (lower in r²SCAN than its usual form), graphite, black As (not its usual form) and N₂ molecules.", "No lower state came from starting with parallel or opposed spins."]}, "run_times": {"relaxation_and_ground_state": ["The learned potential PET-MAD, first guess at the structure, which DFT may not use (16 atoms): 18 s on 4 vCPUs (AMD EPYC).", "r²SCAN single point, 10 runs (16 atoms): from 8 s (242 k-points, light settings) to 53 s (225 k-points, spin-polarised, light settings) on 4 vCPUs, summing to 4.6 min.", "r²SCAN single point, 3 runs: from 6 s (16 atoms, 576 k-points) to 25 s (32 atoms, 144 k-points, spin-polarised, light settings) on 16 vCPUs (AMD EPYC), summing to 43 s.", "r²SCAN relaxation (16 atoms, 288 k-points, 5 steps): 25 s on 16 vCPUs (Intel Xeon).", "r²SCAN single point with band energies (16 atoms, 338 k-points, bands at 145 k-points): 9 s on 16 vCPUs (AMD EPYC).", "Together these used 40 vCPU-minutes."]}}